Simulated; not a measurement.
{"formula": "TbTmGeI2", "space_group": "P3m1", "property": "refractive index and optical absorption", "method": {"name": "r²SCAN+rVV10 by independent particles, moved to HSE06's gap, without excitons, local fields, phonons or spin–orbit coupling", "program": "our DFT code", "known_error": "In our test on PbTe, whose gap spin–orbit coupling nearly closes, this method falsely made it a solar cell of 28% efficiency."}, "notes": ["The remaining notes are on the crystal's structure and ground state.", "Tb and Tm are calculated as trivalent, with their 4f electrons held in the core, so those moments and levels are left out. Their PAW files are pslibrary's, regenerated with an added f projector that was set by agreement with VASP.", "Tm's empty 4f level may really lie below the conduction band, and narrow the gap. Tm is really divalent in salts such as its diiodide, but is held trivalent here. So this crystal may really lie above a mixture that holds Tm²⁺.", "With spin–orbit coupling a gap in r²SCAN+rVV10 is usually too narrow, so it needn't be nearer the real one than the gap without.", "The ground state's values with spin–orbit coupling are our DFT code's without it, plus the changes that VASP finds in r²SCAN, since our DFT code can't add it with our PAW files that hold 4f electrons in the core."], "caution": "Some of these results are doubtful; see the notes after them.", "structure": {"cell": {"a": 4.183, "c": 10.535}, "sites": [["Tb", "1a", 0, 0, 0], ["Tm", "1b", "1/3", "2/3", 0.2913], ["Ge", "1c", "2/3", "1/3", 0.1485], ["I", "1a", 0, 0, 0.4772], ["I", "1b", "1/3", "2/3", 0.8082]], "relaxed_in": "r²SCAN+rVV10", "starting_structure": "a calculated one from the Open Quantum Materials Database"}, "values": {"refractive_index_at_long_wavelengths": 3.35, "electronic_permittivity": 11.2, "refractive_index_at_589_nm": 2.82, "refractive_index_at_589_nm_by_polarisation": {"across c": 2.74, "along c": 3.21}, "birefringence_at_long_wavelengths": 0.814, "birefringence_at_589_nm": 0.469, "abbe_number": null, "onset_of_direct_absorption_at_1_per_μm_eV": 0.93, "onset_above_band_gap_eV": 0.48, "onset_of_direct_absorption_at_10_per_μm_eV": 0.99, "direct_absorption_at_589_nm_per_μm": 29, "efficiency_of_an_ideal_solar_cell_0.5_μm_thick_by_direct_absorption_percent": 9.5}, "ground_state": {"method": "r²SCAN+rVV10", "program": "our DFT code", "energy_above_hull_meV_per_atom": 3, "magnetic_order_without_4f_moments": "none"}, "notes_on_the_results": {"notes": ["Spin–orbit coupling takes much of r²SCAN+rVV10's gap, so this spectrum, which lacks it, may be far from the real one.", "Every transition is moved up by 0.23 eV, which makes the least direct gap 0.93 eV, as in HSE06. The band gap in HSE06 is 0.46 eV, and without phonons nothing is absorbed between the two.", "The transition across r²SCAN+rVV10's least direct gap, at M, is allowed: its Kane energy 2|p|²/m is 1.49 eV, as a mean over polarisations (2.2 across c and 0.00 along c).", "Some polarisation reaches 1 per μm at 0.93 eV, and at 1.44 eV all of them do, a spread of 0.50 eV. By axis, it is first reached at 0.93 eV across c and 1.44 eV along c.", "Up to 8 eV, the mean ε₂, smoothed by 0.1 eV, has peaks of 12 at 1.1 eV, 7.7 at 4.6 eV and 9.8 at 6.2 eV.", "Light of 589 nm lies above the direct gap, so the index there is the real part of a complex one, which we haven't tested and which can change fast with the wavelength. The mean index doesn't rise from 656 nm to 486, where it is 2.76 and 2.28, so it has no Abbe number.", "Sunlight (AM1.5G) offers 66.8 mA/cm² above the band gap of 0.46 eV, of which a film 500 nm thick on a mirror, with no reflection at its front, absorbs 51.6 by direct transitions. With only the radiative loss of a perfect absorber with that gap, a film's efficiency would be 9.5%.", "Local fields would lower the index and the absorption most for light polarised perpendicular to its layers. In our tests on four layered semiconductors, that index less the one within the layers was 0.2 to 0.6 too high, so a large birefringence may be half the real one, and a small one many times too small or of the wrong sign. If p, d or f levels of I form a band edge, spin–orbit coupling mixes them, which can shrink the spread between polarisations. The 4f electrons of Tb and Tm are held in the core, so every transition from or to them is missing, and the real crystal can absorb light below these onsets.", "Spin–orbit coupling, which is left out, may take much of so narrow a gap or invert it, which would make this spectrum's edge false.", "The onsets share the error of HSE06's gap. We have no test on a narrow gap among heavy atoms with 4f electrons in the core, and in our tests on 56 compounds of Tl, Pb or Bi, HSE06 without spin–orbit coupling missed the measured gap by 0.5 eV on average, and was usually too wide.", "The remaining notes are on the crystal's structure and ground state.", "The ground state's band edges weren't searched for again with spin–orbit coupling, so its gap with that may be too wide.", "In r²SCAN+rVV10, a gap as narrow as this crystal's is often half the real one, or less."]}, "run_times": {"this_property": ["Our DFT code, HSE06 single point with band energies, 2 runs (5 atoms, 144 k-points): 1.9 min (bands at 2 k-points) and 3.0 min (bands at 6 k-points) on 16 vCPUs.", "Our DFT code, r²SCAN+rVV10 single point with independent-particle optics (5 atoms, 243 k-points, 74 bands, k·p interpolation between the k-points): 61 s on 4 vCPUs (Intel Xeon).", "Our DFT code, r²SCAN+rVV10 single point with independent-particle optics (5 atoms, 243 k-points, 1 k-point for the optics, 19 empty bands): 48 s on 4 vCPUs (Intel Xeon).", "Together these used 85 vCPU-minutes."]}}